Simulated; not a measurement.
{"formula": "Mg2TiRh5B2", "space_group": "P4/mbm", "property": "surface energy and work function", "of": {"face": "(1 1 0)", "termination": "half a plane of Ti, with MgRh2 at 0.97 Å beneath it as cut"}, "method": {"name": "r²SCAN on a slab", "program": "dft", "known_error": "In our r²SCAN tests, work functions were 0.2 eV too low on average and up to 0.7 (37 faces of 16 crystals), and five elements' mean surface energies within 21% of measurement; compounds' are untested."}, "notes": ["The surface stress is rough: in our test on one face of a metal, it went from 0.8 to 1.9 N/m with the mesh and the thickness.", "The cut leaves half of one plane on each side, and a face that ends in a whole plane can have very different values.", "The slab is bare and stoichiometric. A learned potential (PET-OMat) chose its cut and starting positions, from which r²SCAN relaxed it. A reconstruction may have been missed, and no other thickness was tried."], "values": {"surface_energy_J_per_m2": 2.33, "work_function_eV": 3.37, "tensile_surface_stress_averaged_over_directions_N_per_m": 2.6, "outer_atoms_move_out_from_slab_middle_A": {"Ti": -0.18}}, "structure": {"cell": {"a": 9.388, "c": 2.936}, "sites": [["Mg", "4g", 0.1764, 0.6764, 0], ["Ti", "2a", 0, 0, 0], ["Rh", "2c", 0, 0.5, 0.5], ["Rh", "8j", 0.071, 0.2163, 0.5], ["B", "4g", 0.3764, 0.8764, 0]], "relaxed_in": "r²SCAN", "starting_structure": "a calculated one from the Materials Cloud three-dimensional crystals database, as copied in the data set Massive Atomic Diversity", "slab": {"atoms": 80, "thickness_A": 13.3, "surface_cell": {"a": 5.87, "b": 13.28, "gamma": 90.0}}}, "ground_state": {"method": "r²SCAN", "program": "dft", "energy_above_hull_meV_per_atom": 2, "magnetic_order": "none"}, "notes_on_the_results": {"notes": ["The cut breaks 20.5 Mg–Rh (2.81 Å), 20.5 Ti–Rh (2.59 Å), 10.3 Rh–Rh (3.02 Å), 5.1 Mg–B (2.66 Å) and 5.1 Ti–Ti (2.94 Å) bonds per nm², for the two new faces together.", "Another cut of this face gives 2.25 J/m², as the mean of its two sides.", "Another cut of this face gives 2.17 J/m², as the mean of its two sides."]}, "run_times": {"this_property": ["The learned potential PET-OMat, first guess at the structure, which DFT may not use (20 atoms): 8 s on 4 vCPUs (AMD EPYC).", "The learned potential PET-OMat, screening and relaxations of candidate slabs, 3 runs (at most 112 atoms): from 59 s (1 face) to 3.1 min (9 faces) on 16 vCPUs (AMD EPYC), summing to 6.2 min.", "r²SCAN relaxation in a fixed cell, 7 runs (cell with vacuum): from 59 s (40 atoms, 39 k-points, 5 steps) to 5.8 min (60 atoms, 26 k-points, 5 steps) on 16 vCPUs (Intel Xeon), summing to 18 min.", "r²SCAN single point, 11 runs: from 28 s (20 atoms, 950 k-points) to 3.5 min (60 atoms, 57 k-points, cell with vacuum) on 16 vCPUs (Intel Xeon), summing to 19 min.", "Together these used 11 vCPU-hours.", "These runs were for 7 cuts of its faces together."]}}